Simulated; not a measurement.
{"formula": "CaV2O6", "space_group": "C2/m", "property": "Seebeck coefficient against doping and temperature", "of": {"carriers": "holes"}, "method": {"name": "Boltzmann equation at a constant relaxation time, on HSE06's bands with spin–orbit coupling, as our own script fitted them to its levels and r²SCAN's", "program": "The DFT code and BoltzTraP2 26.3.1", "known_error": "In our only tests with gaps over 1 eV in r²SCAN, on three oxides and TiCoSb, whose gaps reach 2.2 eV, it fell short of all 14 measured coefficients, typically by a third."}, "notes": ["BoltzTraP2 interpolated the bands from 391 k-points that symmetry leaves distinct, and misses further points near the edges by about 1 meV.", "Each mass is that of one parabolic band with as many holes and the same conductivity or Seebeck coefficient.", "The values without an axis are for grains of all orientations side by side. In so low a symmetry the axes are the conductivity's principal ones, which are found anew at each doping and temperature.", "While one sign of carrier conducts, the coefficient depends on how the relaxation time changes with energy, and not on its length. The second set of values has scattering in proportion to the density of states, which in doped crystals missed measurements by more, nearly always falling short, and sometimes had the wrong sign.", "Doping only moves the Fermi level in the static crystal's bands, which is crude at 10²¹ per cm³. Phonon drag and polarons are left out, and whether the crystal can be so doped or so heated isn't calculated.", "The remaining notes are on the crystal's structure and ground state.", "A crystal with this formula and space group has been made, but this one began from another, predicted structure, and needn't have the same arrangement of atoms.", "In our tests on thirteen oxides of pentavalent V, the gap in r²SCAN was from 13% narrower than the measured one to 30% wider, and more often wider."], "caution": "Some of these results are doubtful; see the notes after them.", "structure": {"cell": {"a": 9.358, "b": 3.579, "c": 7.126, "beta": 111.8}, "sites": [["Ca", "2a", 0, 0, 0], ["V", "4i", 0.1883, 0, 0.6384], ["O", "4i", 0.0308, 0, 0.6928], ["O", "4i", 0.3026, 0, 0.4349], ["O", "4i", 0.3318, 0, 0.8645]], "relaxed_in": "r²SCAN", "starting_structure": "a calculated one from the Alexandria database"}, "values": {"net_doping_per_cm3": [1e+18, 1e+19, 1e+20, 1e+21], "seebeck_coefficient_microvolt_per_K": {"300 K": [761, 562, 364, 169], "600 K": [814, 616, 417, 218], "900 K": [848, 649, 451, 252]}, "seebeck_coefficient_with_scattering_by_density_of_states_microvolt_per_K": {"300 K": [734, 536, 339, 156], "600 K": [797, 599, 401, 203], "900 K": [827, 629, 430, 231]}, "seebeck_coefficient_by_axis_microvolt_per_K": {"best conducting": {"300 K": [755, 557, 359, 163], "600 K": [799, 601, 402, 202], "900 K": [824, 626, 427, 227]}, "second": {"300 K": [795, 597, 398, 199], "600 K": [847, 649, 450, 251], "900 K": [883, 685, 487, 288]}, "third": {"300 K": [726, 528, 331, 147], "600 K": [848, 650, 452, 266], "900 K": [907, 709, 511, 316]}}, "conductivity_over_relaxation_time_1e18_per_ohm_m_s": {"300 K": [0.0099, 0.099, 0.98, 9.4], "600 K": [0.008, 0.08, 0.8, 7.6], "900 K": [0.0065, 0.065, 0.65, 6.2]}, "conductivity_over_relaxation_time_by_axis_1e18_per_ohm_m_s": {"best conducting": {"300 K": [0.022, 0.22, 2.2, 21], "600 K": [0.017, 0.17, 1.7, 16], "900 K": [0.012, 0.12, 1.2, 12]}, "second": {"300 K": [0.0055, 0.055, 0.55, 5.8], "600 K": [0.0058, 0.058, 0.58, 5.9], "900 K": [0.0055, 0.055, 0.55, 5.5]}, "third": {"300 K": [0.002, 0.019, 0.19, 1.5], "600 K": [0.0015, 0.015, 0.15, 1.5], "900 K": [0.0016, 0.016, 0.16, 1.6]}}, "fermi_level_below_the_valence_band_top_eV": {"300 K": [-0.17, -0.11, -0.05, 0.02], "600 K": [-0.39, -0.27, -0.15, -0.02], "900 K": [-0.63, -0.45, -0.27, -0.08]}, "conductivity_mass_in_electron_masses": {"300 K": [2.9, 2.9, 2.9, 3.0], "600 K": [3.5, 3.5, 3.5, 3.7], "900 K": [4.3, 4.3, 4.4, 4.5]}, "seebeck_mass_in_electron_masses": {"300 K": [7.9, 7.9, 7.9, 7.3], "600 K": [6.0, 6.0, 6.0, 5.6], "900 K": [5.2, 5.2, 5.2, 5.0]}, "highest_power_factor_over_relaxation_time_1e10_W_per_m_K2_s": {"300 K": 27, "600 K": 36, "900 K": 40}, "doping_at_that_power_factor_per_cm3": {"300 K": 9e+20, "600 K": 1e+21, "900 K": 1e+21}, "seebeck_coefficient_at_that_power_factor_microvolt_per_K": {"300 K": 176, "600 K": 218, "900 K": 252}, "gap_of_these_bands_eV": 4.12}, "ground_state": {"method": "r²SCAN", "program": "dft", "energy_above_hull_meV_per_atom": 7, "magnetic_order": "none"}, "notes_on_the_results": {"notes": ["The bands are r²SCAN's, corrected by a fit to HSE06's own levels at 56 k-points. Near the edges the fit misses a point that is left out of it by about 4 meV, on average.", "The bands have a gap of 4.12 eV, against a gap of 2.96 eV in r²SCAN with spin–orbit coupling.", "Within 0.3 eV of their top, the valence bands have maxima at the zone-boundary point k = (0.5, 0.5, 0) (2 valleys), at a point near k = (0.01, 0.31, 0.11) (2 valleys, 0.18 eV lower) and at a point near k = (1.02, 0.35, −0.08) (2 valleys, 0.28 eV lower). Here k is in the reciprocal axes of the conventional cell. Valleys with a barrier of under 15 meV between them count as one.", "The highest power factor is sought among the dopings of 10¹⁷ to 10²¹ per cm³ that give the coefficient the carriers' own sign, and leave the Fermi level within 0.5 eV of the gap. At 600 and 900 K it is still rising at one of those limits.", "The remaining notes are on the crystal's structure and ground state.", "The crystal lies 7 meV per atom above another structure of this formula, one from the Materials Project in space group C2/m too but 14% larger in volume."]}, "run_times": {"this_property": ["r²SCAN+SOC single point with band energies, 5 runs (9 atoms, 100 k-points): from 6 s (bands at 20 k-points) to 20 s (bands at 151 k-points) on 16 vCPUs (AMD EPYC), summing to 67 s.", "Gaussian-process model of a hybrid's correction to the bands, 3 runs: 2 to 3 s each on 4 vCPUs (AMD EPYC), summing to 8 s.", "HSE06+SOC single point with band energies, 2 runs (9 atoms, 60 k-points, light settings): 42 s (bands at 16 k-points) and 46 s (bands at 20 k-points) on 16 vCPUs (AMD EPYC).", "BoltzTraP2, band interpolation and Boltzmann transport (9 atoms, 11 bands, 391 irreducible k-points): 10 s on 4 vCPUs (AMD EPYC).", "BoltzTraP2, band interpolation and search for valleys (9 atoms, 11 bands, 391 irreducible k-points): 4 s on 4 vCPUs (AMD EPYC).", "Together these used 43 vCPU-minutes."]}}